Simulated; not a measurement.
{"formula": "MoSe2", "space_group": "P6_3/mmc", "property": "relaxed structure and ground state", "method": {"name": "r²SCAN", "program": "dft", "in_general": "The crystal is relaxed with density functional theory in a plane-wave PAW code, using r²SCAN, a meta-GGA functional, with spin. DFT starts from a learned potential's guess (PET-MAD or PET-OMat) where that lies near the starting structure, and from the starting structure too where the guess goes far. A few collinear magnetic orders are tried wherever a moment survives, and the relaxation keeps the starting symmetry unless such an order lowers it. All this is at 0 K, for perfectly ordered crystals, without zero-point energy, spin–orbit coupling, a Hubbard U or long-range dispersion forces."}, "values": {"volume_Å3_per_atom": 21.71, "density_g_per_cm3": 6.47, "formation_energy_eV_per_atom": -0.749, "cohesive_energy_eV_per_atom": 4.31, "band_gap_eV": 1.19, "least_direct_gap_eV": 1.47, "magnetic_order": "none"}, "structure": {"cell": {"a": 3.32, "c": 13.643}, "sites": [["Mo", "2c", "1/3", "2/3", 0.25], ["Se", "4f", "1/3", "2/3", 0.6288]], "relaxed_in": "r²SCAN", "starting_structure": "a calculated one from the Materials Project", "before_relaxation": {"space_group": "P6_3/mmc", "cell": {"a": 3.322, "c": 13.543}, "sites": [["Mo", "2c", "1/3", "2/3", 0.25], ["Se", "4f", "1/3", "2/3", 0.6278]]}}, "measured": ["Measured at an unlisted temperature: a = 3.288 Å and c = 12.900 Å (James and Lavik, Acta Crystallographica 16, 1183, 1963; COD 2310945). The relaxed volume is 7.8% larger. Only the cell is compared, since that entry's coordinates are uncertain."], "notes_on_the_results": {"notes": ["Relaxed MoSe₂: space group P6_3/mmc, 6 atoms in the primitive cell, 21.71 Å³ per atom, 6.47 g/cm³", "Neighbours: Mo has 6 Se at 2.53 Å and 6 Mo at 3.32 Å [MoSe₆ trigonal prism]. Se has 3 Mo at 2.53 Å.", "The strongest bonds, judged by their lengths, form layers, and the shortest contact between those is Se–Se at 4.00 Å.", "Formation energy: −0.749 eV per atom, from bcc Mo (space group Im-3m) and trigonal Se (space group P3_121).", "Magnetism: no moments survive from a start with parallel spins.", "Band gap (r²SCAN): 1.19 eV, indirect, from Γ to a point near k = (0.18, 0.18, 0). The least direct gap is 1.47 eV, at K. Here k is in the reciprocal axes of the conventional cell."]}, "run_times": {"this_calculation": ["r²SCAN single point (6 atoms, 98 k-points, spin-polarised): 9 s on 4 vCPUs (Intel Xeon).", "r²SCAN relaxation, 2 runs (6 atoms): 22 s (363 k-points, 4 steps) and 27 s (98 k-points, 8 steps) on 4 vCPUs (Intel Xeon).", "r²SCAN single point with band energies, 2 runs (6 atoms, 98 k-points): 5 s (bands at 63 k-points) and 5 s (bands at 18 k-points) on 4 vCPUs.", "Together these used 4.5 vCPU-minutes."]}}